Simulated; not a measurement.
{"subject": "Diffusion of one B adatom on Rh(100)", "series": ["Adatoms on Rh(100), in which the adatom changes", "B adatoms on metals' fcc (100) faces, in which the substrate's metal changes"], "substrate": "The cell has Rh₈₀ and one adatom, in 10.71 × 10.71 Å at 90°, and is 23.1 Å high. It was cut from the fcc crystal (a = 3.788 Å in r²SCAN+rVV10), with close-packed rows along x, and its lowest 32 atoms are held. The clean slab was relaxed in each semilocal method, also from one random shake, which found nothing lower by over 0.02 eV. No other reconstruction was tried, whatever the real face does.", "method": {"r²SCAN+rVV10": "Plane-wave PAW in the DFT code, with a cutoff of 450 eV (the middle of a smooth one), 3 × 3 k-points centred on Γ, Gaussian smearing of 0.15 eV extrapolated to zero, and a dipole correction. Sites and saddles were run without spin, unless a test of each found a lower magnetic state. Each site and saddle is converged to 0.03 eV/Å on DFT's own forces, and each saddle's DFT curvature along its path is negative or nearly zero, unless a doubt says otherwise. Forces had an SCF tolerance of 1e-6 eV an atom, which is looser than the default. Each energy had the default, and the program's search for lower electronic states.", "PBEsol": "Converged in the same way at its own lattice constant (-0.2%), with a cutoff of 420 eV. Its points began at r²SCAN+rVV10's, and it had no search of its own for other sites or paths.", "RPBE": "Converged in the same way at its own lattice constant (+1.7%), with a cutoff of 420 eV. Its points began at r²SCAN+rVV10's, and it had no search of its own for other sites or paths.", "search": "The learned potential PET-MAD-S v1.6.0, corrected to this case's 14 r²SCAN+rVV10 points, proposed the structures. From 5 unlike places it found 1 site and traced 2 paths between sites. Exchange with the surface's atoms isn't covered. Every energy here is DFT's, but which sites a saddle joins, and the stability of each point in other directions, rest on that corrected potential.", "left_out": "The energies have no zero-point or thermal part, and no spin–orbit coupling. The cell is neutral, and the surface has no defects but those named."}, "known_errors": ["Against 87 measured barriers on flat faces, mostly of metals, r²SCAN+rVV10's median error is 26% (0.08 eV), more often too high than too low, which misses our mark of 20%. Between cases that share an adatom or a substrate and differ by over 0.1 eV, it has the right order in 169 of 186 pairs, with a mean error of 47% of the mean difference. The measurements have errors too, and those of different laboratories sometimes differ severalfold. On the 67 that all three have, the median errors are 25% in r²SCAN+rVV10, 26% in PBEsol and 19% in RPBE.", "Against 26 measured adsorption energies of metal atoms, nearly all on metals, r²SCAN+rVV10's median error is 26% (0.53 eV; always guessing the measured median gives 15%), and it binds too strongly in 21. That misses our mark of 10%.", "A harder search from other starts, begun on another potential, was made for 24 random cases of this sort. It changed none of 31 barriers by over 0.03 eV, and 2 more had a value in only one of the searches. Rearranged structures are only met by chance, and it met one over 0.1 eV below the usual search's lowest in 1 of those cases. In one its lowest site was 1.6 eV (20%) higher.", "In 15 random cases on flat metals, two more layers with a finer k-mesh and more vacuum changed barriers by a mean of 0.01 eV (2% of their mean size) and at most 0.03 eV, and adsorption energies by a mean of 0.04 eV (1% or less of their mean size) and at most 0.14 eV. In 1 case the larger cell gave no barrier. In one more the two cells' lowest sites were unlike structures, 2.8 eV apart.", "In 11 random cases on flat metals, a wider cell changed barriers by a mean of 0.01 eV (3% of their mean size) and at most 0.07 eV, and adsorption energies by a mean of 0.04 eV (1% of their mean size) and at most 0.11 eV. In one more the two cells' lowest sites were unlike structures, 1.1 eV apart."], "meanings": "An adsorption energy is from the clean slab and the free atom, and is negative where the atom binds. A barrier for hopping is the highest saddle on the lowest route that was found from the adatom's lowest site to a copy of it, less that site's energy. A structure counts as rearranged, and not as a site, if an atom of the slab has left its place, or if the adatom lies over 2 Å below where it would touch the slab from above (by covalent radii).", "doubts": ["Some of these results are doubtful; see the notes after them."], "energies_eV": {"barrier for hopping, in the easiest direction": {"r²SCAN+rVV10": 1.344, "PBEsol": 1.384, "RPBE": 1.174}, "adsorption energy": {"r²SCAN+rVV10": -7.721, "PBEsol": -8.037, "RPBE": -7.11}}, "agreement_between_methods": ["The barrier for hopping spans 0.210 eV among these 3 methods, or 16% of their mean size.", "The adsorption energy spans 0.927 eV among these 3 methods, or 12% of their mean size.", "They agree on the sign of each energy that more than one of them gives."], "rates_per_second": {"about": "At 25, 100, 250 and 400 °C, for crossing one copy of that saddle from the site that its barrier counts from, by transition-state theory with no tunnelling or recrossing. Every method takes r²SCAN+rVV10's prefactors, which treat the adatom alone, on a held slab, as a quantum harmonic oscillator. The prefactors haven't been checked against measurements, and an error of 0.1 eV in a barrier changes a rate 49-fold at 25 °C and 5.6-fold at 400 °C.", "hopping, in the easiest direction": {"prefactor": "2.3e13, 2.2e13, 2.1e13, 2.1e13 (from vibrations of 9.6, 17.2 and 17.2 THz at the site, and 6.1 and 23.0 THz across the saddle)", "r²SCAN+rVV10": "4.4e-10, 1.5e-5, 2.4e0, 1.8e3", "PBEsol": "9.3e-11, 4.4e-6, 9.7e-1, 8.9e2", "RPBE": "3.3e-7, 3.0e-3, 1.0e2, 3.3e4", "fastest_over_slowest": "3.5e3, 6.9e2, 1.1e2, 37"}}, "routes_in_r²SCAN+rVV10": {"barrier for hopping, in the easiest direction": "Routes of this height span the whole plane. On the corrected potential one of them has 1 move, of 2.7 Å, and advances by (0.0, 2.7) Å."}, "sites_and_saddles_in_r²SCAN+rVV10": {"lowest site": {"place": "a fourfold hollow", "nearest_neighbours_A": "4 Rh at 2.03, 1 Rh at 2.30", "height_over_the_clean_slab's_outermost_atom_A": 0.5, "most_displaced_atom_of_the_slab": "Rh, by 0.13 Å", "adatom's_Bader_charge_e": 0.21, "adatom's_Hirshfeld_moment_muB": 0.0, "change_in_the_work_function_eV": 0.08, "atoms_around_the_adatom_A": "B 0.00 0.00 0.00; Rh -1.41 -1.41 -0.41; Rh 1.41 -1.41 -0.41; Rh -1.41 1.41 -0.41; Rh 1.41 1.41 -0.41; Rh 0.00 0.00 -2.30; Rh -2.69 0.00 -2.30; Rh 0.00 -2.69 -2.30; Rh 2.69 0.00 -2.30; Rh 0.00 2.69 -2.31"}, "saddle of the hop": {"energy_over_the_lowest_site_eV": 1.344, "place": "beneath the surface", "nearest_neighbours_A": "1 Rh at 1.90, 1 Rh at 2.01, 1 Rh at 2.25, 1 Rh at 2.26", "height_over_the_clean_slab's_outermost_atom_A": -0.37, "most_displaced_atom_of_the_slab": "Rh, by 1.24 Å, with its neighbours 1 B at 1.90, 2 Rh at 2.48 Å", "adatom's_Bader_charge_e": 0.38, "adatom's_Hirshfeld_moment_muB": 0.0, "change_in_the_work_function_eV": -0.12, "adatom's_rough_share_of_the_motion_along_the_path": 0.91, "atoms_around_the_adatom_A": "B 0.00 0.00 0.00; Rh -0.93 0.92 1.37; Rh 0.95 -0.95 -1.50; Rh 2.18 0.40 0.40; Rh -0.41 -2.18 0.40; Rh 0.88 1.74 -1.41; Rh -1.74 -0.89 -1.41; Rh -1.76 1.76 -1.42; Rh -0.42 3.15 0.39; Rh -3.16 0.42 0.39; Rh 2.28 -2.29 0.37; Rh -0.42 0.42 -3.35; Rh 2.25 3.10 0.37; Rh -3.10 -2.26 0.37; Rh 3.60 -0.94 -1.44; Rh 0.93 -3.61 -1.44; Rh 2.27 0.41 -3.35; Rh -0.41 -2.27 -3.35"}}, "clean_surface": {"work_function_eV": {"r²SCAN+rVV10": 5.21, "PBEsol": 5.24, "RPBE": 4.9}, "top_layer's_d_band_centre_from_the_Fermi_level_eV": {"r²SCAN+rVV10": {"Rh": -1.83}}}, "free_atom": {"moment_muB": {"r²SCAN+rVV10": 1.0, "PBEsol": 1.0, "RPBE": 1.0}}, "notes_on_the_results": {"doubts": ["At the top of the barrier for hopping in the easiest direction, one of the slab's atoms is 1.2 Å out of its place in r²SCAN+rVV10. So that route isn't the plain hop over a bridge.", "The saddle of the hop lies beneath the surface.", "For the lowest site, saddle of the hop and clean slab, the program warned in r²SCAN+rVV10 that it couldn't rule out a lower magnetic state."]}, "run_times": ["r²SCAN+rVV10 relaxation of a bulk metal in the DFT code (1 atoms): 9 s on 8 vCPUs (AMD EPYC).", "r²SCAN+rVV10 relaxation of a clean slab (80 atoms): 1,579 s on 16 vCPUs (AMD EPYC).", "search for sites and paths on the learned potential PET-MAD-S v1.6.0 (81 atoms): 80 s on 8 vCPUs (Intel Xeon).", "r²SCAN+rVV10 single points that steer the search in the DFT code (81 atoms): 21 s on one H100.", "search for sites and paths on the learned potential PET-MAD-S v1.6.0, corrected to the DFT points so far, 3 runs (81 atoms): 137 to 334 s each on 8 vCPUs (AMD EPYC, Intel Xeon).", "r²SCAN+rVV10 points that settle a minimum, and its search for lower states, in the DFT code (81 atoms): 127 s on one H100.", "r²SCAN+rVV10 points that settle a saddle, and its search for lower states, in the DFT code, 3 runs (81 atoms): 44 to 140 s each on one H100.", "r²SCAN+rVV10 single point of a clean slab, with the search for lower states, in the DFT code (80 atoms): 1,683 s on 16 vCPUs (AMD EPYC).", "r²SCAN+rVV10 states of a free atom in the DFT code (1 atoms): 117 s on 8 vCPUs (AMD EPYC).", "r²SCAN+rVV10 single points for the adatom's vibrations in the DFT code, 2 runs (81 atoms): 23 to 24 s each on one H100.", "PBEsol relaxation of a bulk metal in the DFT code (1 atoms): 8 s on 8 vCPUs (AMD EPYC).", "PBEsol relaxation of a clean slab, 2 runs (80 atoms): 23 to 301 s each on 16 vCPUs (AMD EPYC).", "PBEsol single point of a clean slab, with the search for lower states, in the DFT code (80 atoms): 259 s on 16 vCPUs (AMD EPYC).", "PBEsol states of a free atom in the DFT code (1 atoms): 43 s on 8 vCPUs (AMD EPYC).", "PBEsol points that settle a minimum, and its search for lower states, in the DFT code (81 atoms): 42 s on one H100.", "PBEsol points that settle a saddle, and its search for lower states, in the DFT code (81 atoms): 36 s on one H100.", "RPBE relaxation of a bulk metal in the DFT code (1 atoms): 8 s on 8 vCPUs (AMD EPYC).", "RPBE relaxation of a clean slab, 2 runs (80 atoms): 21 to 274 s each on 16 vCPUs (AMD EPYC).", "RPBE single point of a clean slab, with the search for lower states, in the DFT code (80 atoms): 300 s on 16 vCPUs (AMD EPYC).", "RPBE states of a free atom in the DFT code (1 atoms): 189 s on 8 vCPUs (Intel Xeon).", "RPBE points that settle a minimum, and its search for lower states, in the DFT code (81 atoms): 35 s on one H100.", "RPBE points that settle a saddle, and its search for lower states, in the DFT code (81 atoms): 41 s on one H100."]}